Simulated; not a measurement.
{"formula": "Al6Ge5", "space_group": "R-3c", "property": "point defect", "of": {"defect": "As on Ge's site", "site": ["Ge", "12c", 0, 0, 0.1435]}, "method": {"name": "HSE06 supercell at one k-point, with the atoms held where r²SCAN left them after a search in PBEsol, and corrected for its size", "program": "VASP 6.6.1, with our DFT code for the band gap and the permittivities, and pydefect 0.10.1 for the correction", "known_error": "Twenty donors' levels were 0.13 eV from measured ones on average, but the eight deeper than 0.1 eV were 0.3 off and the worst 1.2."}, "notes": ["Charges from +1 to −1 were calculated, in a supercell of 66 atoms whose images lie 11.5 Å apart. There, at one mean-value k-point, away from Γ, VASP relaxed nine defect structures with PBEsol, and then, with r²SCAN, the best at each charge that the defect held. A relaxation stops, often at its first step in the second functional, once it is predicted to gain under 4 meV more in the first or 8 meV in the second, and that gain is counted. One that runs out of steps may have up to 50 meV left. The size correction (after Kumagai and Oba) uses a static permittivity of 32 to 49 by axis. Of two sites it is on the one that is lowest at a charge of +1, by 0.17 eV in PBEsol. Its other charges were started only there, and on another site its levels may differ.", "Only the nearest neighbours are listed, so longer bonds may be left out.", "A shallow level's depth isn't the hybrid's own, since the model takes its mass and permittivity from the study in r²SCAN."], "caution": "Some of these results are doubtful; see the notes after them.", "values": {"host_band_gap_eV": 0.83, "stable_charges": [1, 0], "transition_levels": [{"charges": "+1/0", "above_valence_band_eV": 0.83, "below_conduction_band_eV": 0.0, "kind": "shallow donor"}]}, "structure": {"cell": {"a": 11.456, "c": 11.665}, "sites": [["Al", "36f", 0.0763, 0.2388, 0.4091], ["Ge", "12c", 0, 0, 0.1435], ["Ge", "18e", 0.3498, 0, 0.25]], "relaxed_in": "r²SCAN", "starting_structure": "a calculated one from the Materials Project"}, "ground_state": {"method": "r²SCAN", "program": "our DFT code", "energy_above_hull_meV_per_atom": 47, "magnetic_order": "none"}, "notes_on_the_results": {"notes": ["VASP then ran HSE06 on two of the defect's structures and on the perfect cell, with the atoms held. Those are the states that were stable in r²SCAN or might become so, and the hybrid hasn't tested any other charge. The valence-band top is the perfect cell's highest level, moved by r²SCAN's step from its k-point to the true top, and the gap of 0.8 eV is HSE06's by our DFT code.", "As the Fermi level rises through the gap, the defect's charge goes from +1 to 0. (+1/0) is shallow: no deeper state of its electron was found, and a hydrogen-like model with a calculated band mass of 0.24 free-electron masses binds it by under 0.01 eV. No negative state was found to be stable in the gap.", "Counting from the valence-band top, the study from r²SCAN's energies, in the same gap, has (+1/0) shallow, under 0.01 eV from the conduction-band bottom by a hydrogen-like model.", "At a charge of +1, it has 3 Al at 2.51 Å and 1 Ge at 2.51 Å, where Ge had 1 Ge at 2.48 Å and 3 Al at 2.50 Å.", "In HSE06 some of the charge is in a band at a charge of 0, so that state is left out.", "At a charge of −1 the extra electrons spread widely from each of the search's usual starting structures that settled in PBEsol, whose conduction band lies too low. So four distorted starting structures were relaxed again at a k-point where that band lies 0.37 eV higher. None gave a settled structure with those electrons localised in the gap. A DX centre isn't ruled out.", "These further numbers aren't settled. A state at a charge of 0 isn't counted, since some of the charge is in a band. If it is counted, then by HSE06's own states, at +1 and 0, (+1/0) lies 0.14 eV inside the conduction band. The energy of so spread an electron depends on the cell. At its one k-point, the perfect crystal's lowest empty level lies 0.35 eV above the conduction-band bottom, and the electron gains up to 0.10 eV by exchange with itself.", "The remaining notes are on the crystal's structure and ground state.", "At its size, the gap in r²SCAN is typically 20 to 40% too narrow, by our tests, and can be under half the real one."]}, "run_times": {"this_property": ["Our DFT code, r²SCAN single point (22 atoms, 3×3×3 k-mesh): 7 s on 4 vCPUs (AMD EPYC).", "Our DFT code, HSE06 single point with band energies (22 atoms, 54 k-points, bands at 6 k-points): 5.0 min on 16 vCPUs (AMD EPYC).", "Our DFT code, r²SCAN single point with band energies (22 atoms, 54 k-points, bands at 4 k-points): 11 s on 4 vCPUs (AMD EPYC).", "Our DFT code, r²SCAN DFPT Γ-point phonons, permittivity and Born charges with their ground state (22 atoms, 54 k-points, 250-point k-mesh for the density and further k-points of its own for the field's response): 2.5 min on 16 vCPUs (AMD EPYC).", "pydefect, finite-size charge corrections, 9 runs: 2 to 3 s each on 4 vCPUs (AMD EPYC), summing to 21 s.", "Its runs, timed or not, include those on the perfect crystal, and the semilocal search for the defect's structures."]}}